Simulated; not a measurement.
{"formula": "WO3", "space_group": "P-42_1m", "property": "point defect", "of": {"defect": "Sb on W's site"}, "method": {"name": "r²SCAN supercell at one k-point, searched from several starting structures in PBEsol, relaxed in VASP, given its energies by single points in our DFT code, corrected for its size, and set against HSE06's band edges", "program": "VASP 6.6.1 for the supercells' structures, with our DFT code for their energies, our DFT code for the band edges and the permittivity, and pydefect 0.10.1 for the correction", "known_error": "Twenty-four acceptors' levels were 0.26 eV from measured ones on average, and mostly too deep, and localised holes were up to 0.8 eV too deep; formation energies were 0.5 eV off for Schottky and Frenkel pairs, nearly all in halides, and a like calculation of neutral oxygen vacancies was 0.8 eV off. All those tests but the oxygen vacancies' had VASP's energies for the supercells, and not our DFT code's. The cells weren't relaxed again in our DFT code, which would usually change the energies only slightly. A capture's relaxation and emission peak are more sensitive to that."}, "notes": ["Charges from +3 to −1 were calculated, in a supercell of 64 atoms whose images lie 10.7 Å apart. There, at one mean-value k-point, away from Γ, VASP relaxed 13 defect structures with PBEsol, and then, with r²SCAN, the best at each charge that the defect held. A relaxation stops, often at its first step in the second functional, once it is predicted to gain under 4 meV more in the first or 8 meV in the second, and that gain is counted. One that runs out of steps may have up to 50 meV left. The size correction (after Kumagai and Oba) uses a static permittivity of 11 to 32 by axis.", "O₂ is taken as no richer than at 1000 K and 1 bar, and all else is at 0 K.", "Its structure at a charge of +1 isn't described here, and may differ by bonds that are broken or made. Only the nearest neighbours are listed, so longer bonds may be left out. In such a compound of W, HSE06's gap may be too wide as well as too narrow, and the levels' depths err with it. The edges' error also passes into the formation energies of charged states, and of those with a shallow or localised carrier.", "The remaining notes are on the crystal's structure and ground state.", "The gap in r²SCAN is typically 20 to 30% too narrow, by our tests."], "caution": "Some of these results are doubtful; see the notes after them.", "values": {"host_band_gap_eV": 2.48, "stable_charges": null, "transition_levels": [{"charges": "+2/+1", "above_valence_band_eV": null, "below_conduction_band_eV": null}, {"charges": "+1/0", "above_valence_band_eV": null, "below_conduction_band_eV": null}, {"charges": "0/-1", "above_valence_band_eV": null, "below_conduction_band_eV": null}], "formation_energy_with_fermi_level_at_valence_band_top_eV": {"+2": null, "+1": null, "0": 2.1, "-1": 2.8}, "formation_energy_with_fermi_level_in_mid_gap_eV": 1.56, "growth_for_these_energies": {"favours_the_defect": "most", "chemical_potentials_from_elements_at_0_K_eV": {"Sb": -2.3, "W": -5.94}, "in_equilibrium_with": ["O₂ gas at 1000 K and 1 bar", "solid SbO₂ from the Materials Project"]}, "unpaired_electrons": {"+2": null, "+1": 0, "0": 1, "-1": 0}, "capture_of_a_carrier": {"charge_before": 0, "captures": "electron", "zero_phonon_line_eV": 1.77, "relaxation_energy_eV": 1.08, "mean_phonon_energy_meV": 56, "huang_rhys_factor": 19.5, "classical_barrier_to_nonradiative_capture_eV": 0.11, "emission_peak_if_radiative_eV": 0.69, "emission_width_at_300_K_eV": 0.65}}, "structure": {"cell": {"a": 7.563, "c": 3.901}, "sites": [["W", "4e", 0.2309, 0.7309, 0.0599], ["O", "4e", 0.2437, 0.7437, 0.5093], ["O", "8f", 0.0057, 0.2509, 0.005]], "relaxed_in": "r²SCAN", "starting_structure": "a calculated one from the Materials Project"}, "ground_state": {"method": "r²SCAN", "program": "our DFT code", "energy_above_hull_meV_per_atom": 0, "magnetic_order": "none"}, "notes_on_the_results": {"notes": ["The perfect crystal gains by a distortion that a defect or a carrier set off in another calculation, so it is probably unstable at 0 K, and these numbers are for the undistorted form.", "Aligned by the mean electrostatic potential, HSE06's valence-band top lies 0.67 eV below r²SCAN's, and its conduction-band bottom 0.28 eV above r²SCAN's, whose gap is 1.52 eV with the supercell's settings. These values leave out spin–orbit coupling, which narrows the ground state's gap by 0.07 eV. Unless it is said below, a deep level stays put while those edges move, so its depth changes by that edge's shift.", "The formation energies and levels are from single points in our DFT code with r²SCAN, at the same k-point, on the structures that VASP relaxed: the perfect cell's and the defect's at charges of +3, +2, +1, 0 and −1, and also as the trapped hole distorts it. The elements' energies are our DFT code's too, as the chemical potentials are. The structures, the spins, the orbitals that decide which states count and the relaxation that follows a capture are VASP's. So are r²SCAN's own gap and band edges above, and the energy by which the perfect crystal traps a carrier, which therefore compares only roughly with the energies here.", "At the level (0/−1) the hole is localised on a single O (one with 1 Sb and 1 W neighbours). Its energy is taken from the orbital that it empties, in the distorted cell with that orbital filled, since r²SCAN would spread it out, and moves with the valence-band top from r²SCAN to HSE06.", "At a charge of −1, it has 6 O at 1.91 to 2.06 Å, where W had 6 O at 1.76 to 2.15 Å. At a charge of +2, with one unpaired electron and 85% of the atoms' spin on two O, it has 6 O at 1.88 to 2.15 Å, where W had 5 O at 1.76 to 2.01 Å, and lies 0.6 Å off the site, and one O atom has moved 1.4 Å off its site. At a charge of 0 the defect has the localised hole. 76% of its orbital is on one O, with 6% on another O nearby. The first O's bond to Sb, of 1.91 Å, lengthens by 0.04 Å, and its bond to W, of 1.94 Å, lengthens by 0.23 Å.", "At a charge of 0 the defect can capture an electron from the conduction-band bottom, which frees 1.77 eV. The atoms then move, by 3.0 amu^½ Å in mass-weighted distance, and give 1.08 eV to phonons, so the emission peaks at 0.69 eV. Of that relaxation, 0.32 eV is the correction for the cell's size, mostly for the ions' polarisation beyond it. The motion and its forces are only those within the cell. By the forces that set off that motion, the phonons' mean energy is 56 meV, and so the Huang–Rhys factor is 20. That makes the band 0.58 eV wide at half its height in the cold, and 0.65 eV at 300 K. The two states' parabolas cross 0.11 eV up, which is the classical barrier to capture without light. Any error in HSE06's gap passes into these energies. Stiff modes rule the phonons' mean energy, so the Huang–Rhys factor is a lower bound. In our tests in GaN, this method's emission peaks were 0.15 to 0.9 eV too low.", "The closed shell at a charge of +1 came out unstable beside a stable open one, from whose structure it wasn't started. So a lower form or spin of it may have been missed, and its energy and levels aren't settled. By this method a hole also traps itself in the perfect crystal, by perhaps 0.19 eV, so no more than the rest of its depth binds it to the defect.", "These numbers aren't settled, and are only for information. With the Fermi level at the valence-band top, the formation energy came out at 1.87 eV at a charge of +1.", "Another form of this crystal is 4 meV per atom lower, so this one may be unstable to a distortion that this supercell can't hold.", "With two or more holes, this defect may have a lower structure than the search found, since two O atoms can then bond, and not every pair was tried. So the values that this is likeliest to change aren't given, and the others are for the structures that were found.", "At one or more charges, the potentials at the distant atoms, on which the correction for the supercell's size is aligned, disagree among themselves. So that correction is unusually uncertain there, and the values that it's likeliest to spoil aren't given."]}, "run_times": {"this_property": ["Our DFT code, r²SCAN single point, 8 runs: from 10 s (16 atoms, 54 k-points) to 89 s (64 atoms, 1 k-point, spin-polarised) on 4 vCPUs, summing to 6.0 min.", "Our DFT code, HSE06 single point with band energies (16 atoms, 54 k-points, bands at 1 k-point): 31 s on 16 vCPUs (AMD EPYC).", "Our DFT code, r²SCAN single point with band energies, 2 runs (16 atoms, 108 k-points): 14 s (bands at 4 k-points) and 39 s (bands at 14 k-points) on 4 vCPUs.", "Our DFT code, r²SCAN DFPT Γ-point phonons, permittivity and Born charges with their ground state (16 atoms, 72 k-points, further k-points of its own for the field's response): 56 s on 16 vCPUs (AMD EPYC).", "pydefect, finite-size charge corrections, 23 runs: 2 to 4 s each on 4 vCPUs (AMD EPYC), summing to 60 s.", "Its runs, timed or not, include those on the perfect crystal, and any on an element, but not those behind its hull of competing phases."]}}